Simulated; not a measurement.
{"material": "amorphous Si₅₂Sr₃₁Ti₁₁B₆ oxide", "family": "silicate glasses and oxynitrides", "design": {"base": "Si", "second": "B", "second_percent": 6, "third": "Ti", "third_percent": 11, "fourth": "Sr", "fourth_percent": 31, "nitrogen": 0}, "nominal_atomic_percent": {"B": 2.26, "O": 62.41, "Si": 19.55, "Sr": 11.65, "Ti": 4.14}, "method": "One cell of this glass, which learned potentials quenched from the melt and DFT then relaxed. One cell's values scatter about the glass's. Springs kept the hot anions from pairing. So fast a quench leaves more disorder than a real glass has, and the composition may really crystallise or unmix. VASP then calculated the cells in r²SCAN+rVV10 at one k-point, without spin. A cell counts as relaxed if no force is over 0.15 eV/Å. A learned potential proposes how the ions follow a strain or a field, and directions in which it slides are pinned. That can leave one cell's modulus a fifth too high. The moduli are Voigt's averages, an upper bound. Neighbours are counted within 1.32 times the cation's usual distance to its three nearest anions, and their means are over the cations. The mean bond length averages each kind of bond's median. The formation energy is from the elements' crystals and molecules, whose runs had their own cutoff and k-meshes, with no correction. The electrons' responses are plain r²SCAN's. The spectrum is of independent electrons on a finer mesh, with the empty bands raised by HSE06's shift. Tauc's line is fitted where α is 30,000 to 100,000 per cm, and no gap is given where it ends well below the cells' lowest transitions. The index is at 633 nm, from ε∞ in a finite field, with that spectrum's dispersion.", "check_against_measurements": {"summary": "Against measurements on dense films and bulk glasses of oxides and oxynitrides, this method's mean error, and its root-mean-square error in a change, were: density 1% low and 5% (45 cases); Young's modulus 18% low and 21% (29 cases); index 1% high and 3% (34 cases); dielectric constant κ 3% low and 37% (76 cases); Tauc gap 13% low and 23% (31 cases, and 1 with no value). Over amorphous materials of all sorts, they were 1% high and 2% for 50 bond lengths, and 1% high and 13% for 53 coordination numbers. No formation energy or thermal conductivity was compared.", "properties": {"density": {"bar": "met", "least_change_taken_as_resolved": "12%"}, "Young's modulus": {"bar": "missed, with an error in a change of 21% (23% among films), against a bar of 11% and 64% for predicting no change", "least_change_taken_as_resolved": "26%"}, "refractive index": {"bar": "missed, with an error in a change of 4.1% among films, against a bar of 3.5% and 19% for predicting no change", "least_change_taken_as_resolved": "7%"}, "dielectric constant κ": {"bar": "missed, with an error in a change of 37% (45% among films), against a bar of 15% and 90% for predicting no change", "least_change_taken_as_resolved": "57%"}, "Tauc gap": {"bar": "missed, with an error in a change of 23%, against a bar of 9% and 39% for predicting no change", "least_change_taken_as_resolved": "26%"}, "mean bond length": {"bar": "missed, with an error in a change of 2.7% among films, against a bar of 2% and 22% for predicting no change", "least_change_taken_as_resolved": "4%"}, "mean coordination number": {"bar": "missed, with an error in a change of 13% (15% among films), against a bar of 10% and 69% for predicting no change", "least_change_taken_as_resolved": "17%"}}}, "atoms_in_the_cell": {"B": 2, "O": 63, "Si": 20, "Sr": 12, "Ti": 4}, "density_g_per_cm3": 3.473, "youngs_modulus_gpa": 64.763, "mean_coordination": 5.211, "mean_bond_length_angstrom": 2.1, "formation_energy_ev_per_atom": -3.139, "bulk_modulus_gpa": 66.319, "shear_modulus_gpa": 24.215, "failures": [], "structure_from_the_learned_potential": {"cubic_cell_side_angstrom": 11.09, "positions_angstrom": {"B": [[7.074, 1.601, 10.269], [7.772, 10.241, 2.427]], "O": [[2.706, 2.454, 7.301], [9.055, 2.276, 4.826], [6.776, 9.768, 3.358], [10.939, 9.331, 2.796], [2.239, 5.621, 0.303], [10.317, 10.093, 9.56], [1.91, 6.845, 6.653], [7.153, 0.706, 5.8], [7.761, 0.465, 9.791], [1.219, 4.387, 6.354], [6.19, 10.351, 7.772], [2.136, 4.428, 8.94], [5.298, 4.954, 7.165], [8.688, 1.912, 7.785], [9.805, 6.895, 2.132], [6.909, 6.203, 9.064], [5.914, 5.552, 4.646], [9.148, 8.217, 4.262], [5.143, 8.999, 1.422], [8.468, 9.105, 1.794], [2.854, 8.973, 7.583], [3.537, 2.701, 0.754], [0.366, 8.137, 0.115], [8.665, 0.127, 2.988], [6.594, 7.212, 2.721], [1.898, 1.398, 10.046], [2.315, 9.362, 2.415], [9.463, 2.086, 1.695], [3.91, 11.075, 8.943], [2.214, 6.993, 9.237], [4.937, 8.334, 9.583], [7.113, 11.062, 1.396], [10.779, 6.246, 5.359], [0.158, 10.716, 0.759], [7.949, 5.055, 3.035], [9.185, 10.245, 7.359], [4.353, 5.586, 9.75], [0.23, 8.911, 5.548], [9.737, 5.438, 8.516], [0.453, 2.946, 3.416], [4.819, 8.516, 4.17], [3.472, 0.276, 5.975], [6.604, 3.201, 5.617], [1.456, 0.228, 7.814], [7.353, 2.142, 0.468], [10.337, 4.534, 1.812], [6.957, 1.976, 3.205], [6.257, 2.285, 9.455], [8.785, 8.099, 9.146], [2.117, 5.934, 4.224], [8.369, 5.501, 0.414], [2.978, 2.206, 3.679], [5.297, 7.824, 7.131], [7.802, 5.448, 6.525], [0.18, 2.889, 8.186], [0.782, 2.66, 0.835], [0.862, 0.406, 3.358], [5.378, 4.94, 2.106], [1.059, 1.497, 5.537], [2.358, 0.488, 1.388], [0.232, 8.285, 8.186], [1.833, 9.865, 10.033], [9.209, 7.837, 6.783]], "Si": [[1.291, 5.813, 5.551], [7.957, 1.349, 1.946], [0.31, 9.605, 10.677], [2.221, 1.009, 6.592], [5.71, 8.586, 2.858], [2.231, 1.839, 0.513], [7.498, 2.006, 4.812], [1.489, 1.789, 3.959], [6.4, 5.648, 3.094], [9.844, 9.022, 8.296], [2.333, 0.074, 9.191], [1.103, 10.393, 2.14], [8.99, 5.499, 1.871], [2.749, 5.568, 9.888], [10.753, 2.988, 1.998], [6.407, 4.803, 5.985], [10.212, 7.792, 5.467], [1.54, 3.538, 7.741], [1.764, 7.846, 7.918], [9.651, 8.41, 2.666]], "Sr": [[6.857, 9.007, 5.661], [10.781, 6.003, 10.67], [6.22, 4.328, 10.971], [2.593, 8.691, 4.795], [3.061, 8.171, 0.476], [10.261, 1.549, 9.864], [10.101, 11.037, 4.937], [7.074, 9.168, 10.77], [4.572, 0.673, 2.451], [5.086, 1.827, 7.369], [3.023, 4.459, 2.471], [9.76, 3.792, 6.49]], "Ti": [[5.312, 6.476, 8.363], [8.484, 6.471, 8.046], [7.873, 0.411, 7.777], [4.649, 9.391, 8.189]]}}, "structure_relaxed_by_dft": {"cubic_cell_side_angstrom": 11.066, "positions_angstrom": {"B": [[7.082, 1.586, 10.24], [7.759, 10.223, 2.415]], "O": [[2.711, 2.408, 7.271], [9.035, 2.294, 4.807], [6.77, 9.749, 3.353], [10.915, 9.322, 2.793], [2.203, 5.572, 0.323], [10.281, 10.06, 9.531], [1.928, 6.842, 6.629], [7.137, 0.716, 5.787], [7.792, 0.455, 9.783], [1.249, 4.376, 6.347], [6.184, 10.359, 7.789], [2.202, 4.376, 8.919], [5.266, 4.957, 7.152], [8.702, 1.917, 7.764], [9.791, 6.879, 2.109], [6.878, 6.156, 9.045], [5.895, 5.55, 4.628], [9.123, 8.186, 4.244], [5.104, 9.055, 1.436], [8.453, 9.086, 1.774], [2.856, 8.941, 7.616], [3.555, 2.675, 0.73], [0.354, 8.133, 0.158], [8.652, 0.137, 2.976], [6.533, 7.206, 2.676], [1.89, 1.393, 10.008], [2.305, 9.344, 2.415], [9.451, 2.081, 1.681], [3.904, 11.055, 8.923], [2.171, 6.941, 9.237], [4.916, 8.319, 9.591], [7.091, 11.05, 1.384], [10.768, 6.232, 5.359], [0.127, 10.713, 0.758], [7.934, 5.068, 3.032], [9.158, 10.217, 7.328], [4.349, 5.603, 9.779], [0.217, 8.909, 5.554], [9.726, 5.431, 8.497], [0.469, 2.955, 3.4], [4.8, 8.522, 4.186], [3.419, 0.2, 5.936], [6.566, 3.198, 5.601], [1.433, 0.199, 7.794], [7.345, 2.146, 0.458], [10.31, 4.525, 1.785], [6.941, 1.991, 3.193], [6.268, 2.242, 9.395], [8.743, 8.078, 9.127], [2.126, 5.906, 4.197], [8.336, 5.481, 0.395], [2.994, 2.179, 3.676], [5.337, 7.825, 7.14], [7.782, 5.421, 6.518], [0.194, 2.88, 8.181], [0.784, 2.65, 0.817], [0.85, 0.411, 3.353], [5.371, 4.906, 2.085], [1.042, 1.498, 5.524], [2.337, 0.481, 1.373], [0.222, 8.243, 8.176], [1.819, 9.836, 10.024], [9.182, 7.817, 6.775]], "Si": [[1.312, 5.802, 5.532], [7.941, 1.36, 1.939], [0.294, 9.59, 10.661], [2.195, 0.976, 6.57], [5.676, 8.592, 2.86], [2.229, 1.835, 0.493], [7.474, 2.019, 4.798], [1.492, 1.788, 3.949], [6.377, 5.641, 3.073], [9.811, 8.99, 8.263], [2.322, 0.059, 9.168], [1.095, 10.383, 2.129], [8.967, 5.488, 1.852], [2.743, 5.528, 9.893], [10.739, 2.988, 1.983], [6.377, 4.8, 5.971], [10.185, 7.773, 5.456], [1.562, 3.511, 7.725], [1.756, 7.81, 7.915], [9.636, 8.391, 2.649]], "Sr": [[6.852, 9.031, 5.656], [10.767, 6.02, 10.641], [6.196, 4.301, 10.927], [2.58, 8.792, 4.814], [3.046, 8.141, 0.499], [10.256, 1.552, 9.873], [10.063, 11.034, 4.938], [7.064, 9.174, 10.748], [4.58, 0.647, 2.367], [5.078, 1.776, 7.326], [3.028, 4.436, 2.476], [9.763, 3.787, 6.482]], "Ti": [[5.285, 6.458, 8.354], [8.448, 6.45, 8.036], [7.866, 0.426, 7.776], [4.65, 9.361, 8.19]]}}, "run_times": ["melt and quench on the learned potential PET-MAD-S 1.6 (with VASP's single points, to correct its pressure), 6 runs (99 to 101 atoms): 6,779 to 7,489 s each on 4 vCPUs (AMD EPYC).", "r²SCAN+rVV10 relaxation in VASP, 6 runs (99 to 101 atoms): 276 to 4,016 s each on 16 vCPUs (AMD EPYC, Intel Xeon).", "r²SCAN response to a field in VASP, 4 runs (99 to 101 atoms): 1,989 to 2,327 s each on 16 vCPUs (AMD EPYC).", "r²SCAN+rVV10 force constants in VASP, 4 runs (99 to 101 atoms): 578 to 1,022 s each on 16 vCPUs (AMD EPYC, Intel Xeon).", "r²SCAN+rVV10 elastic constants in VASP, 6 runs (99 to 101 atoms): 850 to 1,526 s each on 16 vCPUs (AMD EPYC, Intel Xeon).", "HSE06 levels in VASP, 4 runs (99 to 101 atoms): 165 to 245 s each on 16 vCPUs (AMD EPYC, Intel Xeon).", "r²SCAN optical spectrum in VASP, 4 runs (99 to 101 atoms): 731 to 1,074 s each on 16 vCPUs (AMD EPYC).", "r²SCAN response to a field in VASP (again, by damped steps, as the Born charges had missed their sum rule), 2 runs (99 to 101 atoms): 2,259 to 2,869 s each on 16 vCPUs (AMD EPYC)."]}